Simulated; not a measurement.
{"reaction": "Si(nPr)(OMe)3 + NH3 → Si(NH2)(OMe)3 + C3H8", "what": "Exchange of nPr in trimethoxy(propyl)silane with NH3, in the gas", "ligands": {"nPr": "propyl", "OMe": "methoxo", "NH2": "amido"}, "about": "Each species is calculated as one uncharged molecule in vacuum, in its lowest form found, whatever its form in a real solid, liquid or vapour. Molecules are chosen to fill series, and some have never been made.", "series": ["Exchange of X in Si(OMe)3X with NH3, in the gas", "Exchange of nPr in Si(nPr)(OMe)3 with a co-reactant, in the gas"], "method": {"program": "The DFT code, in Gaussian basis sets, with all electrons and scalar relativity (X2C).", "structures": "Shapes, conformers and spins were searched with the learned potential OrbMol-v2. The lowest few of each spin were then relaxed in PBE0-D3(BJ), which also gave the harmonic vibrations. That used x2c-TZVPPall on C and H, and the energies' basis on other atoms.", "energies": "Single points on those structures, each with a search for lower electronic states, in x2c-TZVPPall (quadruple zeta from K on) with added diffuse functions, and with no counterpoise correction. Open shells are unrestricted, and so is a singlet where that lowers it. Each species has the spin that is lowest in ωB97M-V, which is the main method. ωB97M(2) is a double hybrid.", "CCSD(T)": "On restricted Hartree–Fock orbitals, in x2c-TZVPPall, plus MP2's change on going to x2c-QZVPPall with added diffuse functions. Hf to Hg instead have cc-pwCVTZ-PP and cc-pwCVQZ-PP, with core potentials. The valence is correlated, with any shells just under it, and the rest is frozen. It isn't extrapolated to a complete basis.", "thermal_terms": "An ideal gas at 1 bar, of rigid rotors with PBE0-D3(BJ)'s unscaled harmonic vibrations. The entropy of modes under about 100 cm⁻¹ is damped by Grimme's formula. Only one conformer counts, so entropies and free energies of floppy molecules are rough. All the methods share these terms, and the spin–orbit shift.", "charges_and_bond_orders": "Intrinsic charges and spin populations come from the DFT code's own form of intrinsic atomic orbitals, and bond orders are Wiberg–Mayer indices in similar orbitals.", "spin_orbit_coupling": "Only degenerate radicals' first-order lowering is counted, from their PBE0 orbitals, or for a free atom from the DFT code's built-in PBE atom."}, "check_against_measurements": "On 30 measured exchange enthalpies (nearly all the mean, per ligand, of replacing all of a centre's halides, methyls or hydrides with HF or water), ωB97M-V is off by a mean of 5 kJ/mol (11%), and passes the marks that were set beforehand. Its changes between like molecules are 19% off, and 58 of the 58 clear ones have the right sign. The other methods' mean errors are PBE0-D3(BJ) 15% on 32, r²SCAN-D4 10% on 32, ωB97M(2) 9.7%, CCSD(T) 7.6%. Cases that the two ωB97M functionals were probably fitted to don't count for those.", "check_of_the_search": "Of 139 random reactions that were searched again, with 2.5 times the effort and other random starts, 0 of 263 species and 2 of 32 saddles came out over 4 kJ/mol lower. The largest fall in a barrier was 41 kJ/mol (13%). The reaction enthalpies moved by a mean of 0.1 kJ/mol (0.04%). That leaves out 1 whose repeat hadn't ended.", "products_less_reactants": {"enthalpy_at_298_K_kJ_per_mol": {"ωB97M-V": -65.6, "PBE0-D3(BJ)": -62.4, "r²SCAN-D4": -67.3, "ωB97M(2)": -65.9, "CCSD(T)": -66.9}, "agreement": "The 5 values agree on its sign. They span 5 kJ/mol, or 8% of ωB97M-V's.", "its_parts_kJ_per_mol": {"ωB97M-V electronic energy": -65.6, "spin–orbit shift": 0.0, "PBE0-D3(BJ) zero-point energy": 3.1, "heating to 298 K": -3.1}, "PBE0-D3(BJ)_entropy_at_298_K_J_per_mol_K": 19, "ωB97M-V_Gibbs_energy_at_1_bar_kJ_per_mol": {"298 K": -71, "500 K": -77, "700 K": -84}, "D3(BJ)_dispersion's_part_of_PBE0's_value_kJ_per_mol": 6.3}, "barrier": {"path": "One step, in the reactant's spin, in which one molecule of the co-reactant binds to the centre, and passes a hydrogen to the leaving ligand's donor atom. No other mechanism was searched, and one may be faster. Any complex of the two reactants isn't calculated here. Where a Lewis acid meets a base such as NH3 or H2O, the barrier from their complex can be higher by 100 kJ/mol or more.", "search": "It's the lowest found in 48 tries with the learned potential OrbMol-v2, refined in PBE0-D3(BJ). Only the potential's own saddle, which lies close by, was followed downhill to both sides.", "check_against_measurements": "This kind of step is unchecked, as the check had no such case. A check on 9 measured activation energies (of β-hydride elimination from alkyls of B, Al and Ga, and of the decay of SiH4, Si2H6 and GeH4) missed its marks, as only 5 gave a saddle in PBE0. With ωB97M-V added for such saddles, 9 of the same cases give one, and ωB97M-V is off by a mean of 10 kJ/mol (6.3%), and most on Si2H6, whose saddle lies under its products. Its changes between like molecules are 83% off, and too few are clear for a verdict.", "from_the_separate_reactants_to_the_saddle_without_tunnelling": {"enthalpy_at_298_K_kJ_per_mol": {"ωB97M-V": 205.6, "PBE0-D3(BJ)": 194.0, "r²SCAN-D4": 188.0, "ωB97M(2)": 212.3, "CCSD(T)": 212.1}, "agreement": "The 5 values agree on its sign. They span 24 kJ/mol, or 12% of ωB97M-V's.", "its_parts_kJ_per_mol": {"ωB97M-V electronic energy": 213.9, "spin–orbit shift": 0.0, "PBE0-D3(BJ) zero-point energy": 0.0, "heating to 298 K": -8.4}, "PBE0-D3(BJ)_entropy_at_298_K_J_per_mol_K": -191, "ωB97M-V_Gibbs_energy_at_1_bar_kJ_per_mol": {"298 K": 262, "500 K": 298, "700 K": 331}, "D3(BJ)_dispersion's_part_of_PBE0's_value_kJ_per_mol": -18.0}, "saddle_in_PBE0-D3(BJ)": {"imaginary_wavenumber_cm⁻¹": 1400, "breaking": [{"bond": "N–H", "length_Å": 1.331, "order": 0.37}, {"bond": "Si–C", "length_Å": 2.292, "order": 0.3}], "forming": [{"bond": "C–H", "length_Å": 1.356, "order": 0.41}, {"bond": "Si–N", "length_Å": 1.86, "order": 0.56}], "moving_hydrogen's_intrinsic_charge_e": 0.28, "centre's_intrinsic_charge_e": 1.69, "atoms_Å": "Si 0.000 0.000 0.000; C 2.704 -1.428 -2.068; C 2.208 -2.053 -0.772; C 2.022 -1.026 0.337; H 1.982 -0.706 -2.456; H 2.864 -2.185 -2.838; H 3.651 -0.904 -1.917; H 1.261 -2.564 -0.958; H 2.916 -2.824 -0.451; H 1.687 -1.472 1.275; H 3.011 -0.611 0.598; C -1.841 0.397 2.010; O -0.678 0.755 1.309; H -1.591 0.091 3.030; H -2.386 -0.416 1.526; H -2.498 1.268 2.068; C -1.273 -0.686 -2.327; O -0.477 0.192 -1.568; H -2.234 -0.881 -1.846; H -1.451 -0.217 -3.297; H -0.774 -1.645 -2.484; C -0.594 -2.385 1.270; O -0.663 -1.535 0.167; H 0.155 -3.169 1.110; H -1.564 -2.871 1.410; H -0.344 -1.864 2.201; N 1.182 1.422 -0.203; H 1.824 0.277 0.019; H 1.161 1.851 -1.117; H 1.146 2.122 0.525"}}, "rates": {"method": "Transition-state theory for this one path, with no tunnelling or recrossing, for a free precursor molecule in 100 Pa of the co-reactant. It's capped where the step or its reverse would outrun the collisions of hard spheres 5 Å across. Where the two bind by over about 90 kJ/mol, most of the precursor can be held as their complex, and reacts more slowly than this. It's the forward rate alone, in the high-pressure limit, so a small molecule at a reactor's pressure can be far slower, and a surface far faster. The rates aren't checked against measurements, and an error of 10 kJ/mol changes one 8-fold at 300 °C. The methods share their entropies, whose error can be tenfold too, and isn't in the spread.", "200 °C": {"log10_of_the_rate_per_s": {"ωB97M-V": -22.4, "PBE0-D3(BJ)": -21.1, "r²SCAN-D4": -20.4, "ωB97M(2)": -23.1, "CCSD(T)": -23.1}, "spread_across_methods_in_powers_of_ten": 2.7, "in_ωB97M-V": {"set_by": "the saddle", "ΔH_kJ_per_mol": 206, "log10_of_the_prefactor_of_exp(−ΔH/RT)_per_s": 0.4}}, "300 °C": {"log10_of_the_rate_per_s": {"ωB97M-V": -18.2, "PBE0-D3(BJ)": -17.1, "r²SCAN-D4": -16.6, "ωB97M(2)": -18.8, "CCSD(T)": -18.8}, "spread_across_methods_in_powers_of_ten": 2.2, "in_ωB97M-V": {"set_by": "the saddle", "ΔH_kJ_per_mol": 207, "log10_of_the_prefactor_of_exp(−ΔH/RT)_per_s": 0.7}}, "400 °C": {"log10_of_the_rate_per_s": {"ωB97M-V": -15.2, "PBE0-D3(BJ)": -14.3, "r²SCAN-D4": -13.8, "ωB97M(2)": -15.7, "CCSD(T)": -15.7}, "spread_across_methods_in_powers_of_ten": 1.9, "in_ωB97M-V": {"set_by": "the saddle", "ΔH_kJ_per_mol": 208, "log10_of_the_prefactor_of_exp(−ΔH/RT)_per_s": 0.9}}}, "species": [{"species": "Si(nPr)(OMe)3", "name": "trimethoxy(propyl)silane", "formula": "C6H16O3Si", "spin": "singlet", "starts_relaxed": {"by the learned potential": 40, "by DFT, until clearly higher": 3}, "in_PBE0-D3(BJ)": {"bonds_to_the_centre": [{"ligand": "nPr", "count": 1, "distances_Å": {"Si–C": 1.853}, "bond_order": 0.82, "relaxed_force_constant_N_per_m": 302, "ligand's_intrinsic_charge_e": -0.31}, {"ligand": "OMe", "count": 2, "distances_Å": {"Si–O": 1.631}, "bond_order": 0.78, "relaxed_force_constant_N_per_m": 480, "ligand's_intrinsic_charge_e": -0.46}, {"ligand": "OMe", "count": 1, "distances_Å": {"Si–O": 1.642}, "bond_order": 0.75, "relaxed_force_constant_N_per_m": 454, "ligand's_intrinsic_charge_e": -0.47}], "angles_degrees": {"C–Si–O": [107, 112, 113], "O–Si–O": [105, 108, 112]}, "centre's_charge_e": {"intrinsic": 1.69, "Bader": 3.17}, "dipole_moment_D": 0.99, "highest_filled_level_eV": -7.83, "orbital_gap_eV": 7.65, "zero_point_energy_kJ_per_mol": 585.2, "entropy_at_298_K_J_per_mol_K": 517, "strongest_harmonic_infrared_bands_[cm⁻¹,km/mol]": [[839, 123], [1147, 555], [1216, 248], [3017, 122], [3116, 145]], "atoms_Å": "Si 0.000 0.000 0.000; C 4.178 0.383 -0.481; C 2.714 0.771 -0.366; C 1.799 -0.428 -0.126; H 4.525 -0.109 0.431; H 4.814 1.254 -0.653; H 4.335 -0.314 -1.309; H 2.585 1.490 0.448; H 2.400 1.292 -1.276; H 1.918 -1.161 -0.934; H 2.101 -0.948 0.791; C -1.366 1.687 1.576; O -0.157 1.042 1.245; H -1.203 2.275 2.479; H -2.166 0.965 1.768; H -1.687 2.355 0.772; C -0.850 0.081 -2.552; O -0.588 0.735 -1.334; H -1.517 -0.774 -2.410; H -1.328 0.792 -3.227; H 0.074 -0.271 -3.024; C -0.758 -2.255 1.255; O -0.931 -1.337 0.202; H 0.168 -2.827 1.139; H -1.596 -2.953 1.243; H -0.737 -1.755 2.229"}}, {"species": "NH3", "name": "ammonia", "formula": "H3N", "smiles": "N", "spin": "singlet"}, {"species": "Si(NH2)(OMe)3", "name": "aminotrimethoxysilane", "formula": "C3H11NO3Si", "spin": "singlet", "starts_relaxed": {"by the learned potential": 32, "by DFT, until clearly higher": 3}, "in_PBE0-D3(BJ)": {"bonds_to_the_centre": [{"ligand": "NH2", "count": 1, "distances_Å": {"Si–N": 1.697}, "bond_order": 0.86, "relaxed_force_constant_N_per_m": 422, "ligand's_intrinsic_charge_e": -0.37}, {"ligand": "OMe", "count": 3, "distances_Å": {"Si–O": 1.632}, "bond_order": 0.75, "relaxed_force_constant_N_per_m": 477, "ligand's_intrinsic_charge_e": -0.47}], "angles_degrees": {"N–Si–O": [105, 108, 118], "O–Si–O": [105, 106, 115]}, "centre's_charge_e": {"intrinsic": 1.76, "Bader": 3.25}, "dipole_moment_D": 1.12, "highest_filled_level_eV": -7.48, "orbital_gap_eV": 7.23, "zero_point_energy_kJ_per_mol": 407.3, "entropy_at_298_K_J_per_mol_K": 459, "strongest_harmonic_infrared_bands_[cm⁻¹,km/mol]": [[830, 133], [902, 166], [920, 167], [1151, 581], [1219, 316]], "atoms_Å": "Si 0.000 0.000 0.000; N 1.422 -0.236 -0.896; H 2.157 0.449 -0.914; H 1.440 -0.835 -1.703; C -0.957 2.389 -0.762; O -1.129 1.000 -0.622; H -0.132 2.622 -1.444; H -0.760 2.865 0.203; H -1.874 2.808 -1.179; C -2.035 -1.678 0.487; O -0.698 -1.465 0.092; H -2.254 -2.740 0.380; H -2.728 -1.106 -0.134; H -2.189 -1.394 1.533; C 1.315 0.087 2.342; O 0.406 0.667 1.435; H 1.558 0.827 3.105; H 2.238 -0.225 1.846; H 0.876 -0.788 2.832"}}, {"species": "C3H8", "name": "propane", "formula": "C3H8", "smiles": "CCC", "spin": "singlet"}], "run_times": ["search over shapes, conformers and spins, with the learned potential OrbMol-v2, 4 runs (4 to 26 atoms): 11 to 170 s each on 4 vCPUs (AMD EPYC).", "PBE0-D3(BJ) relaxations and vibrations, in the DFT code, 2 runs (19 to 26 atoms): 74 to 113 s each on 8 vCPUs (AMD EPYC).", "single points in four functionals, with PBE0's charges and bond orders, in the DFT code, 2 runs (19 to 26 atoms): 62 to 95 s each on 8 vCPUs (AMD EPYC).", "PBE0-D3(BJ) relaxations and vibrations, in the DFT code, 2 runs (4 to 11 atoms): 7 to 12 s each on 4 vCPUs (AMD EPYC).", "single points in four functionals, with PBE0's charges and bond orders, in the DFT code, 2 runs (4 to 11 atoms): 15 to 34 s each on 4 vCPUs (AMD EPYC).", "CCSD(T) in a triple-zeta basis, and MP2 in a quadruple-zeta one, in the DFT code (26 atoms): 24 s on one H200.", "CCSD(T) in a triple-zeta basis, and MP2 in a quadruple-zeta one, in the DFT code (4 atoms): 3 s on 4 vCPUs (AMD EPYC).", "CCSD(T) in a triple-zeta basis, and MP2 in a quadruple-zeta one, in the DFT code (19 atoms): 257 s on 16 vCPUs (AMD EPYC).", "CCSD(T) in a triple-zeta basis, and MP2 in a quadruple-zeta one, in the DFT code (11 atoms): 12 s on 8 vCPUs (AMD EPYC).", "search for the saddle point, with the learned potential OrbMol-v2 (30 atoms): 1,272 s on 4 vCPUs (AMD EPYC).", "PBE0-D3(BJ) saddle search and vibrations, in the DFT code (30 atoms): 91 s on 16 vCPUs (AMD EPYC).", "single points in four functionals, with PBE0's charges and bond orders, in the DFT code (30 atoms): 69 s on 16 vCPUs (AMD EPYC).", "CCSD(T) in a triple-zeta basis, and MP2 in a quadruple-zeta one, in the DFT code (30 atoms): 43 s on one H100."]}